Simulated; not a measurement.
{"formula": "PdTe", "space_group": "P6_3/mmc", "property": "lattice thermal conductivity", "of": {"temperature_K": 600}, "method": {"name": "the phonons' Boltzmann equation with three-phonon, four-phonon and isotope scattering but none by electrons, and wave-like tunnelling between branches, on forces from r²SCAN", "program": "The DFT code, phono3py 4.13 and FourPhonon 1.3, with our own scripts for the force constants", "known_error": "In our tests near 300 K, some in PBEsol, crystals that were too anharmonic for this method or had imaginary modes came out at 0.3 to 4 times the measured value."}, "notes": ["In r²SCAN the crystal has no gap, or one of under 0.1 eV. Heat that electrons carry, which is most of a good metal's, is left out, and so is their scattering of phonons. In our test, InAs, InSb and black phosphorus, whose calculated gaps are under 0.1 eV, came within 13% of their measured conductivities. Cu, TiC and θ-TaN came within 15% of the lattice's part in published calculations that have that scattering, but W was 4 times as high. Al was about 2 to 3.5 times as high as published even without it. TiN, HfN, TaC and NbC, which were checked for their high values, were 4 to 9 times as high as published lattice parts.", "The supercells' electrons are smeared by 0.2 eV, which weakens any anomaly that comes from the Fermi surface.", "Wavevectors q are in the reciprocal axes of the conventional cell.", "The values leave out spin–orbit coupling."], "caution": "Some of these results are doubtful; see the notes after them.", "structure": {"cell": {"a": 4.183, "c": 5.739}, "sites": [["Pd", "2a", 0, 0, 0], ["Te", "2c", "1/3", "2/3", 0.25]], "relaxed_in": "r²SCAN", "starting_structure": "a measured one from the Crystallography Open Database"}, "values": {"conductivity_W_per_m_K": null}, "ground_state": {"method": "r²SCAN", "program": "dft", "energy_above_hull_meV_per_atom": 23, "magnetic_order": "none"}, "notes_on_the_results": {"notes": ["The conductivity isn't settled, since in displacements as large as thermal motion's at 600 K the cubic forces are 38.5% of the harmonic ones, and we trust force constants of the lattice at rest only up to 30%. The fitted force constants give no imaginary phonon.", "Its phonons' widths are on average 15.4% of their frequencies, counting none as over 100%, where we trust this perturbation theory only up to 8%. The solution itself came to 0.64 W/(m K), as a mean over directions. That and the figures below may be far off, and count as no values. In our tests, crystals that were too anharmonic mostly came out at 0.4 to 0.9 times their measured conductivities, but CuI at 4 times. The force constants were fitted to the forces in 84 randomly displaced supercells, without the long-range forces of Born charges, which need a gap.", "By direction, the solution came to 0.56 W/(m K) in the plane of a and b, and 0.79 along c.", "The heat capacity is 1.90 MJ/(m³ K). In displacements as large as classical thermal motion's, the cubic forces are 38% of the harmonic ones. The strongest bonds set that figure, which says little of a loosely held atom. Over all the modes, most of which carry little heat, the phonons' widths are on average 15.4% of their frequencies. Four-phonon collisions make 21% of the scattering of those that carry the heat.", "Half of the heat is carried by phonons below 45 cm⁻¹, and nine tenths below 100, in a spectrum that reaches 174. Half is carried by free paths of over 2.4 nm, in modes that hold 2.3% of the heat capacity. Half is carried by phonons that are faster than 1.6 km/s, and half by those that live longer than 1.2 ps. These medians follow whichever modes still carry the heat, so more scattering can raise them.", "By frequency, in steps of 20 cm⁻¹ from zero, the shares of the heat are 18, 25, 24, 15, 8 and 5%, with 5% above 120. By branch, counted from the lowest at each wavevector, the first 6 carry 15, 28, 33, 6, 6 and 2%, and the other 6 together 9%.", "These are the 8 modes with the largest shares of the heat on this mesh of 3,757 wavevectors, each with its number of equivalent wavevectors, its frequency, speed and lifetime, and their joint share: branch 3 at q = (1/17, 0, 0), ×6, 22 cm⁻¹, 3.9 km/s, 14 ps, 6.4%; branch 3 at q = (0, 0, 1/13), ×2, 18 cm⁻¹, 4.1 km/s, 42 ps, 5.8%; branch 2 at q = (1/17, 0, 1/13), ×12, 13 cm⁻¹, 1.8 km/s, 24 ps, 3.9%; branch 3 at q = (1/17, 0, 1/13), ×12, 27 cm⁻¹, 3.7 km/s, 4.4 ps, 2.8%; branch 2 at q = (1/17, 0, 0), ×6, 8 cm⁻¹, 1.5 km/s, 36 ps, 2.3%; branch 3 at q = (1/17, 0, 2/13), ×12, 40 cm⁻¹, 3.6 km/s, 2.7 ps, 1.4%; branch 3 at q = (1/17, 1/17, 0), ×6, 37 cm⁻¹, 3.7 km/s, 4.5 ps, 1.3%; branch 3 at q = (1/17, 1/17, 1/13), ×12, 39 cm⁻¹, 3.5 km/s, 2.5 ps, 1.2%. The modes nearest Γ also stand for the longer waves that the mesh misses, so their shares, and those of the lowest frequencies, depend on the mesh. The four-phonon rates are sampled at random, so the lifetime and share of a mode that is scattered mostly that way can be far off.", "It would be 25% higher without four-phonon scattering, the same with one isotope of each element, and the same by relaxation times, which treat every collision as resisting the flow. Tunnelling between modes gives 21% of it, or 0.14 W/(m K), which is left out of the shares of the heat above. Tunnelling isn't calculated again for any figure in grains, with one isotope or without four-phonon scattering. Our own correction for the longest sound waves, which phono3py's mesh samples poorly, gives 7% of the conductivity. In grains of 100 nm, whose walls scatter every phonon, it is 0.57 W/(m K), or 89% as much.", "At 600 K its phonons are strongly damped. Heat then also shifts their frequencies, which is left out, and can change the value by a third or more.", "A separate calculation of its harmonic spectrum, by frozen waves, found no imaginary mode at its own wavevectors.", "The remaining notes are on the crystal's structure and ground state.", "Learned potentials relaxed some other structures of this formula and put them higher, and DFT didn't calculate them, so one may still be lower."]}, "run_times": {"this_property": ["Drawing of randomly displaced supercells: 1 s on 4 vCPUs (AMD EPYC).", "r²SCAN single point, 88 runs: from 13 s (16 atoms, 100 k-points) to 87 s (32 atoms, 80 k-points) on 16 vCPUs (AMD EPYC), summing to 61 min.", "phono3py and FourPhonon, phonon Boltzmann transport with three-phonon scattering and randomly sampled four-phonon processes, after a fit of force constants to given forces (4 atoms, 3,757 three-phonon q-points): 5.1 min on 16 vCPUs (AMD EPYC).", "Together these used 18 vCPU-hours."]}}